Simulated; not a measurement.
{"material": "amorphous SiO₂/largely crystalline HfO₂ with an oxide layer of 75% Ta and 25% Gd", "family": "dipole layers between amorphous silica and largely crystalline hafnia", "design": {"dopant": "Gd", "codopant": "Ta", "share": 75}, "added_cations_1e14_per_cm2": {"Gd": 1.81, "Ta": 5.44}, "method": "Learned potentials made this structure. NEP89 quenched the two films, and PET-MAD relaxed them, and then, with every mass set to 25 u, melted the middle of the stack at 5000 K, held it at 3200 K for 4.5 ps, cooled it to 1400 K in 9 ps and then to 100 K, and relaxed it. r²SCAN in VASP at 420 eV (PAW, Γ point, dipole correction) then relaxed it for up to 12 steps, towards 0.12 eV/Å. Atoms tagged 0 stayed where the potentials put them, and those tagged 2 moved as one body. A threshold shift is the vacuum step of a blank, which is the same stack with a layer of HfO₂, less this stack's. The learned potential is poor for open 4f shells, so it melted Y in place of Gd, and only the DFT relaxation tells the two apart. There Gd is trivalent, with its 4f electrons held in the core, so their levels are left out of the gap. Our DFT code has no PAW file of Eu, Gd or Yb with 4f in the core, so VASP calculated these cells. The undoped ones are our DFT code's.", "check_against_measurements": "This method missed its check: for six elements, differences between mean shifts were 0.32 V off, where 0.25 was allowed and predicting no change gives 0.44. That supports a large change's direction, and not its size. The other quantities are unchecked. Measured with Gd alone, in other stacks: about −0.35 V from a cap of unknown dose, though +0.11 V without the gate's silicon overlayer (Caraveo-Frescas et al., Applied Physics Letters, 2012).", "limits": "There is no silicon channel, gate metal or fixed charge, and the layer was put at the interface by hand. The potentials have no explicit long-range electrostatics. PET-MAD's energies favour large dipoles more than r²SCAN's do, so it probably exaggerates differences between layers. The slab's free faces can set its gap. The melt's height is fixed by an assumed volume for each oxide, which the added thickness mostly repeats.", "note": "This is one small glass. Its step scatters from glass to glass by 0.6 to 1.2 V, depending on the layer, so only the mean of many is a prediction. A state's shares are of its weight inside VASP's PAW spheres, and another division would give other shares.", "zero_of_the_shifts": "The blank only adds HfO₂ to HfO₂, which should shift nothing, yet its vacuum step lies 0.26 ± 0.05 V from that of the stack with no layer, for an unknown cause. So the zero of these shifts is unsure by about that much, and those from the blank were mostly more negative than the measured ones. This layer's mean shift is negative from the blank and positive from the stack with no layer, so the calculation doesn't show which way it moves a threshold.", "threshold_shift_of_all_cells_V": {"mean": -0.2, "standard_error": 0.069, "cells": 125, "mean_from_the_stack_with_no_layer": 0.067}, "r2SCAN": {"vacuum_step_hafnia_less_silica_eV": -2.201, "slab_gap_eV": 3.999, "highest_filled_state_shares": {"Si": 0.0, "O": 0.99, "Hf": 0.0, "Ta": 0.01, "Gd": 0.01}, "lowest_empty_state_shares": {"Si": 0.0, "O": 0.15, "Hf": 0.72, "Ta": 0.13, "Gd": 0.0}, "threshold_shift_V": 0.369, "largest_force_left_eV_per_angstrom": 0.11, "dopants": {"Gd": {"effective_coordination_number": 5.19, "oxygen_bond_angstrom": 2.297, "share_of_its_oxygens_on_Si": 0.27, "share_of_its_oxygens_on_Hf": 0.64}, "Ta": {"effective_coordination_number": 4.86, "oxygen_bond_angstrom": 1.93, "share_of_its_oxygens_on_Si": 0.32, "share_of_its_oxygens_on_Hf": 0.5}}, "Si_O_Si_bridges": 42, "oxygens_on_one_Si": 12, "O_O_bonds": 0}, "structure_from_the_learned_potentials": {"cell_angstrom": [10.5, 10.5, 30.0], "elements": "Si O O O O Si O Si O O O O O O O O Si O O O O Si Si O Si Si Si Si O O O O O O O O O Si O O O Si Si O O O Si O Si Si Si Si O O Si O O O O O O O Si Si O O Si Si O Si O O Hf O O O Hf O O Hf O Hf Hf Hf O O O Hf Hf Hf O O O O O O O O O O O Hf O Hf Hf O O O Hf Hf O Hf O Hf O O O O O Hf Hf O O O O O Hf O O O O Hf Hf O Hf O O O O O O O Hf Hf O O O O Ta O O O O O O Gd O Ta Gd O Ta O O O Ta Ta O O Ta O", "tags": "11111001100110100000000001110111011111111100100110011011011010110000000121211111112121121212121212212222112111111121222221222111221221112222122211111111111111111111111111", "positions_angstrom": [[1.588, 8.351, 12.626], [6.348, 4.499, 11.809], [8.618, 9.863, 13.242], [2.449, 7.446, 11.585], [4.107, 0.109, 10.557], [8.188, 0.898, 6.971], [1.486, 5.811, 5.322], [2.714, 0.336, 11.366], [0.888, 5.611, 12.287], [5.612, 6.841, 7.318], [10.018, 4.666, 8.581], [8.112, 3.118, 10.315], [9.491, 4.419, 13.53], [2.063, 1.444, 7.942], [8.782, 9.28, 10.504], [3.98, 1.221, 5.993], [5.26, 0.381, 6.564], [0.76, 6.857, 7.637], [5.217, 0.581, 8.164], [10.128, 4.132, 6.075], [8.543, 2.496, 7.297], [6.962, 6.324, 8.117], [1.515, 7.2, 6.231], [6.756, 0.891, 6.159], [4.861, 9.972, 9.273], [2.219, 5.87, 11.372], [9.523, 2.351, 10.726], [8.854, 0.946, 13.577], [9.312, 0.175, 5.996], [2.622, 1.753, 12.168], [8.792, 5.457, 11.233], [3.499, 5.002, 11.834], [3.102, 7.544, 6.445], [0.021, 8.376, 12.139], [5.274, 2.292, 12.933], [2.326, 9.783, 12.501], [6.253, 9.402, 9.892], [0.103, 3.975, 14.62], [1.625, 0.093, 10.191], [10.207, 1.555, 9.47], [6.752, 5.445, 9.476], [5.898, 1.309, 14.056], [1.259, 4.335, 6.035], [4.125, 8.691, 8.58], [1.728, 5.642, 9.838], [7.865, 5.227, 7.251], [2.407, 1.551, 6.312], [7.752, 7.774, 12.369], [10.035, 4.793, 12.035], [0.943, 5.465, 8.458], [9.067, 4.085, 7.33], [7.734, 9.171, 9.282], [7.477, 1.64, 14.034], [0.387, 9.993, 7.861], [8.99, 8.792, 12.033], [7.856, 2.509, 17.317], [1.448, 0.438, 5.616], [9.334, 1.482, 12.109], [5.278, 1.552, 15.55], [7.754, 7.709, 8.55], [0.044, 3.511, 11.183], [8.077, 10.421, 8.316], [7.487, 4.623, 10.687], [2.425, 2.224, 13.738], [0.643, 8.482, 5.678], [5.111, 9.277, 6.239], [0.287, 9.986, 6.238], [4.492, 8.036, 7.123], [2.027, 2.975, 5.578], [0.948, 0.635, 8.862], [1.867, 4.512, 7.538], [0.928, 2.809, 13.914], [8.485, 9.711, 23.14], [5.989, 6.134, 20.206], [4.605, 9.704, 24.626], [3.506, 2.601, 20.829], [10.132, 1.191, 20.647], [3.666, 0.859, 18.817], [8.641, 7.979, 19.115], [2.196, 6.286, 19.396], [4.464, 9.231, 16.349], [9.95, 7.818, 20.612], [0.651, 0.949, 24.237], [4.978, 7.926, 20.508], [7.37, 0.962, 22.856], [8.703, 6.199, 20.997], [4.982, 7.49, 13.214], [5.902, 0.957, 24.25], [7.55, 6.268, 18.804], [3.242, 6.195, 23.146], [3.608, 9.673, 20.951], [1.796, 9.697, 24.664], [3.553, 6.227, 21.029], [4.605, 6.198, 24.627], [3.22, 4.524, 19.087], [1.797, 6.194, 24.664], [8.691, 2.778, 21.04], [7.05, 6.21, 24.678], [1.8, 2.695, 24.663], [0.715, 6.072, 20.726], [4.655, 4.454, 22.662], [0.653, 7.947, 24.241], [4.651, 0.952, 22.665], [0.652, 4.447, 24.24], [2.141, 2.535, 18.991], [6.172, 9.596, 20.655], [4.608, 2.706, 24.619], [8.763, 1.184, 19.222], [3.611, 0.814, 16.464], [2.453, 9.642, 19.12], [6.786, 7.99, 15.348], [4.927, 0.897, 20.497], [3.355, 3.49, 14.132], [9.947, 4.456, 20.532], [9.898, 0.961, 22.653], [6.318, 0.946, 18.96], [9.902, 7.956, 22.657], [4.655, 7.946, 22.668], [9.855, 9.71, 24.611], [5.902, 4.457, 24.252], [8.488, 6.21, 23.146], [2.149, 9.882, 17.172], [7.373, 7.958, 22.86], [7.051, 2.708, 24.672], [7.048, 9.708, 24.669], [1.342, 0.578, 19.922], [4.762, 4.344, 20.431], [9.064, 9.752, 20.906], [2.124, 0.947, 22.849], [9.856, 6.205, 24.619], [1.099, 8.266, 19.631], [8.486, 2.711, 23.141], [3.241, 9.698, 23.147], [3.614, 7.836, 18.978], [7.7, 9.84, 19.1], [8.363, 4.403, 19.176], [9.9, 4.459, 22.656], [2.128, 7.945, 22.856], [7.372, 4.464, 22.861], [2.124, 4.446, 22.85], [0.754, 2.903, 20.618], [9.858, 2.707, 24.613], [5.904, 7.954, 24.254], [3.24, 2.698, 23.142], [0.912, 5.264, 15.25], [5.726, 10.25, 13.583], [2.641, 1.004, 14.784], [4.078, 6.529, 16.336], [0.113, 5.244, 17.03], [9.93, 3.562, 16.069], [6.259, 8.269, 18.445], [5.56, 4.76, 14.56], [9.698, 1.07, 14.978], [8.583, 10.255, 17.261], [9.098, 6.166, 17.309], [2.431, 7.987, 16.003], [6.07, 2.68, 20.818], [4.861, 4.167, 12.988], [4.746, 4.314, 16.54], [1.603, 7.949, 14.156], [5.538, 7.694, 16.722], [1.446, 6.603, 17.474], [0.665, 4.427, 18.669], [5.76, 3.739, 18.626], [6.382, 8.456, 13.543], [9.36, 1.439, 16.861], [3.124, 2.697, 17.149], [0.448, 1.799, 17.811], [7.311, 2.688, 19.223], [6.343, 5.941, 17.275]]}, "structure_after_r2SCAN": {"cell_angstrom": [10.5, 10.5, 30.0], "elements": "Si O O O O Si O Si O O O O O O O O Si O O O O Si Si O Si Si Si Si O O O O O O O O O Si O O O Si Si O O O Si O Si Si Si Si O O Si O O O O O O O Si Si O O Si Si O Si O O Hf O O O Hf O O Hf O Hf Hf Hf O O O Hf Hf Hf O O O O O O O O O O O Hf O Hf Hf O O O Hf Hf O Hf O Hf O O O O O Hf Hf O O O O O Hf O O O O Hf Hf O Hf O O O O O O O Hf Hf O O O O Ta O O O O O O Gd O Ta Gd O Ta O O O Ta Ta O O Ta O", "tags": "11111001100110100000000001110111011111111100100110011011011010110000000121211111112121121212121212212222112111111121222221222111221221112222122211111111111111111111111111", "positions_angstrom": [[1.59, 8.29, 12.558], [6.358, 4.414, 11.74], [8.653, 9.767, 13.178], [2.5, 7.366, 11.583], [4.108, 0.096, 10.551], [8.188, 0.898, 6.971], [1.486, 5.811, 5.322], [2.722, 0.305, 11.354], [0.887, 5.549, 12.267], [5.612, 6.841, 7.318], [10.018, 4.666, 8.581], [8.113, 3.083, 10.253], [9.502, 4.285, 13.474], [2.063, 1.444, 7.942], [8.795, 9.268, 10.467], [3.98, 1.221, 5.993], [5.26, 0.381, 6.564], [0.76, 6.857, 7.637], [5.217, 0.581, 8.164], [10.128, 4.132, 6.075], [8.543, 2.496, 7.297], [6.962, 6.324, 8.117], [1.515, 7.2, 6.231], [6.756, 0.891, 6.159], [4.861, 9.972, 9.273], [2.23, 5.797, 11.362], [9.515, 2.309, 10.671], [8.895, 0.849, 13.497], [9.312, 0.175, 5.996], [2.695, 1.711, 12.163], [8.802, 5.406, 11.205], [3.481, 4.891, 11.827], [3.102, 7.544, 6.445], [0.047, 8.296, 12.016], [5.312, 2.18, 12.87], [2.331, 9.722, 12.46], [6.255, 9.4, 9.893], [0.141, 3.852, 14.534], [1.612, 0.101, 10.199], [10.189, 1.538, 9.414], [6.75, 5.436, 9.466], [5.95, 1.214, 14.002], [1.259, 4.335, 6.035], [4.125, 8.691, 8.58], [1.735, 5.61, 9.834], [7.865, 5.227, 7.251], [2.407, 1.551, 6.312], [7.782, 7.679, 12.28], [10.042, 4.727, 11.993], [0.943, 5.465, 8.458], [9.067, 4.085, 7.33], [7.73, 9.171, 9.266], [7.53, 1.539, 13.996], [0.387, 9.993, 7.861], [9.014, 8.71, 11.96], [7.937, 2.35, 17.182], [1.448, 0.438, 5.616], [9.333, 1.413, 12.035], [5.339, 1.497, 15.498], [7.754, 7.709, 8.55], [0.049, 3.456, 11.133], [8.077, 10.421, 8.316], [7.502, 4.585, 10.633], [2.508, 2.14, 13.736], [0.643, 8.482, 5.678], [5.111, 9.277, 6.239], [0.287, 9.986, 6.238], [4.492, 8.036, 7.123], [2.027, 2.975, 5.578], [0.948, 0.635, 8.862], [1.867, 4.512, 7.538], [1.007, 2.715, 13.849], [8.665, 9.554, 22.955], [6.113, 5.971, 20.071], [4.785, 9.547, 24.441], [3.646, 2.448, 20.674], [10.265, 1.028, 20.463], [3.816, 0.684, 18.679], [8.752, 7.832, 18.978], [2.342, 6.154, 19.257], [4.567, 9.107, 16.258], [10.08, 7.663, 20.442], [0.831, 0.793, 24.052], [5.13, 7.777, 20.329], [7.55, 0.805, 22.672], [8.848, 6.041, 20.84], [4.992, 7.371, 13.187], [6.082, 0.8, 24.066], [7.661, 6.123, 18.659], [3.422, 6.038, 22.961], [3.76, 9.511, 20.796], [1.976, 9.54, 24.479], [3.691, 6.094, 20.866], [4.785, 6.042, 24.443], [3.326, 4.388, 18.953], [1.977, 6.038, 24.48], [8.83, 2.611, 20.87], [7.23, 6.054, 24.493], [1.98, 2.539, 24.479], [0.827, 5.914, 20.524], [4.835, 4.298, 22.478], [0.833, 7.791, 24.056], [4.831, 0.795, 22.48], [0.832, 4.291, 24.055], [2.242, 2.389, 18.882], [6.306, 9.446, 20.508], [4.788, 2.55, 24.434], [8.869, 1.015, 19.064], [3.709, 0.653, 16.394], [2.586, 9.499, 19.006], [6.868, 7.834, 15.24], [5.068, 0.738, 20.339], [3.451, 3.394, 14.185], [10.075, 4.299, 20.358], [10.078, 0.805, 22.468], [6.442, 0.782, 18.822], [10.082, 7.799, 22.472], [4.835, 7.79, 22.483], [10.035, 9.554, 24.426], [6.082, 4.3, 24.068], [8.668, 6.054, 22.961], [2.24, 9.756, 17.078], [7.553, 7.802, 22.675], [7.231, 2.552, 24.488], [7.228, 9.552, 24.485], [1.502, 0.443, 19.806], [4.893, 4.195, 20.262], [9.21, 9.6, 20.744], [2.304, 0.79, 22.664], [10.036, 6.048, 24.434], [1.251, 8.132, 19.537], [8.666, 2.555, 22.957], [3.421, 9.541, 22.962], [3.746, 7.693, 18.81], [7.818, 9.681, 18.941], [8.462, 4.258, 19.043], [10.08, 4.302, 22.472], [2.308, 7.789, 22.671], [7.552, 4.307, 22.677], [2.304, 4.29, 22.666], [0.862, 2.745, 20.487], [10.038, 2.55, 24.428], [6.084, 7.798, 24.07], [3.42, 2.542, 22.957], [0.954, 5.151, 15.138], [5.754, 10.151, 13.578], [2.726, 0.882, 14.733], [4.15, 6.37, 16.199], [0.196, 5.101, 16.929], [10.014, 3.412, 15.993], [6.362, 8.102, 18.34], [5.682, 4.675, 14.442], [9.791, 0.953, 14.865], [8.642, 10.088, 17.105], [9.174, 6.028, 17.198], [2.492, 7.856, 15.884], [6.197, 2.529, 20.684], [4.903, 4.065, 12.918], [4.813, 4.101, 16.375], [1.537, 7.877, 14.082], [5.608, 7.522, 16.606], [1.53, 6.461, 17.387], [0.764, 4.224, 18.526], [5.854, 3.577, 18.501], [6.408, 8.35, 13.458], [9.453, 1.288, 16.755], [3.175, 2.52, 17.065], [0.533, 1.629, 17.74], [7.429, 2.533, 19.093], [6.423, 5.787, 17.173]]}, "run_times": ["melt and quench of 2 cells with the learned potential PET-MAD, 64 runs (170 atoms): 2,797 to 6,468 s each on 4 vCPUs (AMD EPYC, Intel Xeon).", "r²SCAN relaxation in VASP, 127 runs (170 atoms): 1,144 to 11,300 s each on 16 vCPUs (AMD EPYC, Intel Xeon).", "HSE06 single point in VASP, 4 runs (170 atoms): 1,618 to 2,633 s each on 16 vCPUs (AMD EPYC)."]}